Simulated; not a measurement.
{"material": "amorphous SiO₂/largely crystalline HfO₂ with an oxide layer of 75% Sc and 25% Zr", "family": "dipole layers between amorphous silica and largely crystalline hafnia", "design": {"dopant": "Sc", "codopant": "Zr", "share": 25}, "added_cations_1e14_per_cm2": {"Sc": 5.44, "Zr": 1.81}, "method": "Learned potentials made this structure. NEP89 quenched the two films, and PET-MAD relaxed them, and then, with every mass set to 25 u, melted the middle of the stack at 5000 K, held it at 3200 K for 4.5 ps, cooled it to 1400 K in 9 ps and then to 100 K, and relaxed it. r²SCAN at 500 eV (PAW, Γ point, dipole correction) then relaxed it for up to 12 steps, towards 0.12 eV/Å. Atoms tagged 0 stayed where the potentials put them, and those tagged 2 moved as one body. The undoped stacks' and crystalline oxides' values were calculated beforehand in the DFT code, with the same PAW files. A threshold shift is the vacuum step of a blank, which is the same stack with a layer of HfO₂, less this stack's.", "check_against_measurements": "This method missed its check: for six elements, differences between mean shifts were 0.32 V off, where 0.25 was allowed and predicting no change gives 0.44. That supports a large change's direction, and not its size. The other quantities are unchecked. Measured with Sc alone, in other stacks: −0.05 V for a whole film of its oxide, with fixed charge taken out (Adachi et al., ECS Transactions 11(4), 157, 2007). No measured shift was compared for Zr.", "limits": "There is no silicon channel, gate metal or fixed charge, and the layer was put at the interface by hand. The potentials have no explicit long-range electrostatics. PET-MAD's energies favour large dipoles more than r²SCAN's do, so it probably exaggerates differences between layers. The slab's free faces can set its gap. The melt's height is fixed by an assumed volume for each oxide, which the added thickness mostly repeats.", "note": "This is one small glass. Its step scatters from glass to glass by 0.6 to 1.2 V, depending on the layer, so only the mean of many is a prediction. A state's shares are as the DFT code divides it among the atoms, and another division would give other shares.", "zero_of_the_shifts": "The blank only adds HfO₂ to HfO₂, which should shift nothing, yet its vacuum step lies 0.26 ± 0.05 V from that of the stack with no layer, for an unknown cause. So the zero of these shifts is unsure by about that much, and those from the blank were mostly more negative than the measured ones. This layer's mean shift is negative from the blank and positive from the stack with no layer, so the calculation doesn't show which way it moves a threshold.", "threshold_shift_of_all_cells_V": {"mean": -0.124, "standard_error": 0.065, "cells": 127, "mean_from_the_stack_with_no_layer": 0.14}, "r2SCAN": {"vacuum_step_hafnia_less_silica_eV": -2.072, "slab_gap_eV": 3.899, "highest_filled_state_shares": {"O": 0.95, "Si": 0.02, "Hf": 0.0, "Sc": 0.03, "Zr": 0.0}, "lowest_empty_state_shares": {"O": 0.39, "Si": 0.0, "Hf": 0.61, "Sc": 0.0, "Zr": 0.0}, "threshold_shift_V": 0.72, "largest_force_left_eV_per_angstrom": 0.066, "dopants": {"Sc": {"effective_coordination_number": 4.49, "oxygen_bond_angstrom": 2.039, "share_of_its_oxygens_on_Si": 0.48, "share_of_its_oxygens_on_Hf": 0.33}, "Zr": {"effective_coordination_number": 4.54, "oxygen_bond_angstrom": 2.022, "share_of_its_oxygens_on_Si": 0.3, "share_of_its_oxygens_on_Hf": 0.4}}, "Si_O_Si_bridges": 41, "oxygens_on_one_Si": 14, "O_O_bonds": 0}, "structure_from_the_learned_potentials": {"cell_angstrom": [10.5, 10.5, 29.0], "elements": "O O O O Si O O Si O Si O Si O O O O O Si Si O O Si Si Si O Si O O O Si O O O Si Si O O O Si O Si O O Si O Si O O Si O O O O O Si O O O O O O Si O Si Si O O O Si O O Si O O Hf O O O O O Hf O Hf Hf O O O Hf Hf O Hf Hf O O Hf Hf O O O O O O O O O Hf O O Hf Hf O O O O O O O Hf O O O Hf Hf Hf O Hf Hf O O O Hf O O O Hf O O O Hf O Hf O Hf O O O O O O O O Sc O O Zr O Sc O O Sc Sc Sc Zr O Sc", "tags": "111010101100111010101010011111110101000001110000000000011001110011110001112212122212112122222111111122121221212212112121112111222212211221112122111111111111111111111", "positions_angstrom": [[4.658, 7.512, 14.219], [7.943, 8.163, 10.029], [9.953, 4.132, 10.771], [5.884, 2.443, 5.679], [9.862, 2.505, 10.811], [0.564, 1.267, 5.594], [5.162, 3.24, 10.922], [8.22, 1.629, 8.479], [8.823, 5.89, 9.303], [3.02, 5.928, 10.325], [4.979, 0.571, 7.444], [3.121, 4.092, 7.862], [7.128, 8.376, 12.596], [0.704, 9.105, 10.15], [1.031, 0.025, 12.456], [8.508, 2.124, 5.439], [1.615, 8.016, 12.517], [9.2, 8.319, 6.056], [1.709, 8.311, 9.164], [8.0, 7.351, 5.45], [5.486, 0.751, 10.083], [5.835, 0.018, 8.697], [8.357, 8.015, 11.614], [1.862, 1.843, 8.956], [3.276, 1.653, 5.81], [4.411, 7.991, 9.144], [8.524, 2.018, 9.997], [3.369, 4.828, 9.236], [0.477, 5.117, 13.301], [2.755, 9.908, 16.394], [7.377, 4.587, 11.169], [1.773, 6.796, 9.752], [7.012, 6.582, 7.727], [8.798, 5.251, 10.785], [3.934, 6.487, 6.348], [3.168, 9.005, 9.378], [9.583, 1.3, 7.676], [5.411, 6.386, 5.654], [4.66, 1.943, 6.628], [0.157, 7.94, 5.407], [6.974, 6.236, 6.126], [0.612, 1.878, 9.978], [3.122, 1.8, 9.984], [6.344, 3.662, 11.98], [1.915, 0.639, 7.864], [9.534, 1.0, 6.072], [1.792, 3.168, 7.994], [2.84, 7.321, 5.489], [8.152, 7.243, 8.687], [7.395, 0.229, 8.291], [2.162, 9.77, 5.603], [4.149, 7.168, 7.79], [7.429, 4.682, 5.807], [3.195, 5.057, 6.574], [1.643, 8.293, 5.986], [4.224, 1.253, 12.409], [4.342, 6.925, 10.385], [9.048, 9.944, 5.805], [7.467, 2.858, 7.721], [5.875, 7.847, 18.286], [2.65, 5.148, 11.657], [4.49, 1.772, 10.859], [4.41, 3.12, 7.718], [1.981, 0.748, 6.219], [2.008, 4.698, 13.065], [2.321, 3.141, 13.421], [5.693, 8.919, 8.914], [9.555, 9.021, 12.126], [7.337, 3.072, 6.113], [9.196, 7.953, 7.659], [1.437, 8.235, 7.583], [0.663, 9.083, 11.783], [2.666, 3.237, 17.83], [0.498, 8.567, 19.787], [2.216, 0.512, 23.165], [0.464, 6.91, 23.59], [2.823, 5.608, 14.19], [2.22, 9.758, 21.581], [7.414, 9.032, 19.989], [5.717, 9.766, 21.578], [9.215, 0.513, 23.163], [5.717, 7.239, 21.778], [9.213, 9.753, 19.434], [5.716, 0.516, 23.162], [7.023, 5.665, 15.765], [7.12, 8.667, 15.954], [5.716, 1.989, 21.772], [7.332, 3.993, 16.823], [7.467, 8.352, 22.061], [7.467, 4.47, 23.534], [5.716, 5.765, 23.166], [0.468, 3.098, 22.063], [3.968, 4.469, 23.538], [9.094, 8.448, 17.936], [7.572, 7.11, 17.194], [7.368, 0.404, 16.358], [1.118, 1.45, 14.854], [7.153, 5.483, 18.413], [1.504, 9.52, 17.495], [4.053, 3.184, 19.928], [0.466, 4.468, 23.535], [9.217, 7.234, 21.769], [6.902, 2.311, 12.668], [7.47, 6.912, 23.588], [8.506, 0.77, 18.281], [7.467, 3.102, 22.061], [2.216, 7.231, 21.775], [3.124, 0.975, 16.707], [3.965, 8.35, 22.065], [9.319, 2.512, 19.199], [7.467, 9.72, 23.536], [0.465, 9.718, 23.532], [7.532, 3.138, 19.968], [2.216, 1.981, 21.774], [4.256, 3.22, 15.339], [5.752, 3.31, 17.909], [3.964, 6.911, 23.593], [5.814, 4.502, 19.536], [9.218, 1.984, 21.774], [0.556, 3.454, 19.858], [1.825, 6.307, 18.436], [2.311, 4.471, 19.368], [3.966, 3.102, 22.063], [3.946, 7.106, 18.044], [1.214, 7.394, 15.724], [1.916, 10.106, 19.545], [2.216, 5.762, 23.167], [5.716, 4.517, 21.58], [3.966, 1.661, 23.589], [3.968, 9.72, 23.538], [4.262, 1.93, 18.158], [7.465, 1.663, 23.587], [9.214, 9.762, 21.578], [0.269, 0.736, 19.592], [5.514, 9.544, 19.371], [9.217, 4.511, 21.577], [0.466, 1.659, 23.593], [3.786, 8.512, 19.849], [0.458, 7.568, 17.575], [9.768, 2.059, 12.33], [9.216, 5.764, 23.161], [7.049, 2.325, 15.738], [0.467, 8.348, 22.06], [2.219, 4.51, 21.582], [4.147, 5.644, 19.483], [4.366, 5.876, 16.675], [8.84, 0.161, 15.164], [9.061, 3.432, 17.542], [5.862, 0.192, 14.803], [5.8, 0.431, 17.925], [5.661, 4.367, 13.294], [4.776, 5.354, 14.814], [3.816, 8.822, 16.915], [8.949, 6.512, 11.819], [6.127, 8.792, 14.237], [0.923, 4.256, 16.054], [10.014, 0.823, 13.763], [2.657, 9.758, 14.77], [9.502, 6.356, 16.758], [2.452, 1.017, 13.335], [5.647, 2.164, 14.145], [0.164, 5.701, 15.138], [2.248, 2.922, 15.722], [3.714, 0.52, 19.454], [2.598, 7.715, 14.188]]}, "structure_after_r2SCAN": {"cell_angstrom": [10.5, 10.5, 29.0], "elements": "O O O O Si O O Si O Si O Si O O O O O Si Si O O Si Si Si O Si O O O Si O O O Si Si O O O Si O Si O O Si O Si O O Si O O O O O Si O O O O O O Si O Si Si O O O Si O O Si O O Hf O O O O O Hf O Hf Hf O O O Hf Hf O Hf Hf O O Hf Hf O O O O O O O O O Hf O O Hf Hf O O O O O O O Hf O O O Hf Hf Hf O Hf Hf O O O Hf O O O Hf O O O Hf O Hf O Hf O O O O O O O O Sc O O Zr O Sc O O Sc Sc Sc Zr O Sc", "tags": "111010101100111010101010011111110101000001110000000000011001110011110001112212122212112122222111111122121221212212112121112111222212211221112122111111111111111111111", "positions_angstrom": [[4.564, 7.451, 14.061], [7.901, 8.16, 10.019], [9.964, 4.138, 10.727], [5.884, 2.443, 5.679], [9.86, 2.515, 10.79], [0.564, 1.267, 5.594], [5.169, 3.247, 10.818], [8.22, 1.629, 8.479], [8.876, 5.922, 9.29], [3.034, 5.944, 10.299], [4.979, 0.571, 7.444], [3.121, 4.092, 7.862], [7.072, 8.374, 12.555], [0.616, 9.085, 10.069], [1.002, 0.024, 12.318], [8.508, 2.124, 5.439], [1.535, 7.997, 12.411], [9.2, 8.319, 6.056], [1.691, 8.304, 9.152], [8.0, 7.351, 5.45], [5.489, 0.726, 10.093], [5.835, 0.018, 8.697], [8.313, 8.015, 11.595], [1.862, 1.843, 8.956], [3.276, 1.653, 5.81], [4.394, 8.006, 9.132], [8.521, 2.019, 9.995], [3.381, 4.833, 9.227], [0.426, 5.112, 13.153], [2.719, 9.915, 16.206], [7.383, 4.605, 11.081], [1.772, 6.793, 9.74], [7.012, 6.582, 7.727], [8.82, 5.266, 10.758], [3.934, 6.487, 6.348], [3.141, 9.008, 9.396], [9.583, 1.3, 7.676], [5.411, 6.386, 5.654], [4.66, 1.943, 6.628], [0.157, 7.94, 5.407], [6.974, 6.236, 6.126], [0.615, 1.872, 9.981], [3.117, 1.786, 9.98], [6.353, 3.667, 11.871], [1.915, 0.639, 7.864], [9.534, 1.0, 6.072], [1.792, 3.168, 7.994], [2.84, 7.321, 5.489], [8.152, 7.243, 8.687], [7.395, 0.229, 8.291], [2.162, 9.77, 5.603], [4.149, 7.168, 7.79], [7.429, 4.682, 5.807], [3.195, 5.057, 6.574], [1.643, 8.293, 5.986], [4.234, 1.287, 12.371], [4.344, 6.947, 10.379], [9.048, 9.944, 5.805], [7.467, 2.858, 7.721], [5.815, 7.86, 18.122], [2.69, 5.174, 11.64], [4.501, 1.781, 10.817], [4.41, 3.12, 7.718], [1.981, 0.748, 6.219], [1.955, 4.68, 12.978], [2.257, 3.115, 13.297], [5.675, 8.926, 8.904], [9.5, 9.042, 12.097], [7.337, 3.072, 6.113], [9.196, 7.953, 7.659], [1.437, 8.235, 7.583], [0.594, 9.078, 11.694], [2.623, 3.268, 17.627], [0.438, 8.596, 19.578], [2.157, 0.546, 22.952], [0.404, 6.945, 23.376], [2.731, 5.538, 14.172], [2.16, 9.793, 21.368], [7.36, 9.061, 19.781], [5.658, 9.8, 21.364], [9.156, 0.547, 22.95], [5.657, 7.273, 21.565], [9.154, 9.781, 19.222], [5.657, 0.55, 22.948], [7.015, 5.679, 15.584], [7.018, 8.674, 15.786], [5.657, 2.023, 21.558], [7.305, 4.011, 16.644], [7.408, 8.387, 21.848], [7.408, 4.504, 23.321], [5.657, 5.799, 22.953], [0.409, 3.132, 21.85], [3.908, 4.504, 23.324], [9.021, 8.491, 17.72], [7.51, 7.125, 17.014], [7.312, 0.414, 16.194], [1.092, 1.398, 14.726], [7.102, 5.503, 18.233], [1.463, 9.529, 17.286], [3.999, 3.2, 19.719], [0.407, 4.502, 23.321], [9.158, 7.268, 21.555], [6.902, 2.309, 12.545], [7.41, 6.947, 23.375], [8.445, 0.808, 18.104], [7.408, 3.137, 21.847], [2.157, 7.265, 21.562], [3.082, 0.979, 16.511], [3.906, 8.385, 21.852], [9.269, 2.535, 19.017], [7.408, 9.755, 23.323], [0.406, 9.752, 23.318], [7.468, 3.168, 19.766], [2.157, 2.015, 21.56], [4.217, 3.211, 15.215], [5.707, 3.33, 17.705], [3.905, 6.945, 23.38], [5.749, 4.521, 19.321], [9.158, 2.018, 21.56], [0.506, 3.482, 19.659], [1.772, 6.321, 18.238], [2.256, 4.494, 19.158], [3.907, 3.136, 21.85], [3.885, 7.12, 17.872], [1.107, 7.381, 15.55], [1.872, 10.133, 19.331], [2.157, 5.796, 22.953], [5.657, 4.551, 21.366], [3.907, 1.696, 23.376], [3.909, 9.754, 23.325], [4.219, 1.958, 17.944], [7.406, 1.697, 23.373], [9.155, 9.796, 21.365], [0.227, 0.763, 19.382], [5.454, 9.567, 19.165], [9.158, 4.545, 21.364], [0.407, 1.694, 23.379], [3.717, 8.544, 19.648], [0.381, 7.576, 17.399], [9.756, 2.098, 12.32], [9.157, 5.798, 22.947], [7.048, 2.336, 15.578], [0.408, 8.382, 21.847], [2.16, 4.544, 21.368], [4.084, 5.668, 19.308], [4.39, 5.883, 16.541], [8.822, 0.128, 15.071], [9.028, 3.467, 17.377], [5.796, 0.22, 14.68], [5.758, 0.458, 17.746], [5.645, 4.349, 13.179], [4.725, 5.332, 14.673], [3.788, 8.831, 16.722], [8.916, 6.52, 11.816], [5.969, 8.807, 14.117], [0.805, 4.22, 15.878], [9.983, 0.766, 13.661], [2.635, 9.728, 14.585], [9.442, 6.347, 16.633], [2.422, 0.992, 13.206], [5.615, 2.179, 14.008], [0.045, 5.678, 14.982], [2.18, 2.935, 15.545], [3.657, 0.549, 19.244], [2.519, 7.667, 14.064]]}, "run_times": ["melt and quench of 2 cells with the learned potential PET-MAD, 64 runs (165 atoms): 1,986 to 4,777 s each on 4 vCPUs (AMD EPYC, Intel Xeon).", "r²SCAN relaxation, 128 runs (165 atoms): 116 to 967 s each on 16 vCPUs (AMD EPYC, Intel Xeon).", "HSE06 single point, 4 runs (165 atoms): 430 to 681 s each on 16 vCPUs (AMD EPYC)."]}